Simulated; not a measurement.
{"formula": "Y5ScN6", "space_group": "C2/m", "property": "self-trapping of a carrier as a small polaron", "of": {"carrier": "electron"}, "method": {"name": "r²SCAN supercell at one k-point, searched from several distortions in PBEsol, with the carrier's self-interaction avoided by taking its energy from an orbital of the distorted, neutral cell and its forces from a run with a twentieth of it", "program": "VASP 6.6.1, with our DFT code for the permittivities", "known_error": "In 34 cases in oxides and halides, of which only three were free holes, it agreed with measurement on whether a carrier traps itself."}, "notes": ["A starting distortion around a single atom was calculated for Y and Sc, and for no other element.", "Only a few of the crystal's bonds and sites were distorted, so a trap elsewhere isn't ruled out."], "values": {"trapping_energy_eV": 0.0}, "structure": {"cell": {"a": 5.923, "b": 10.26, "c": 5.92, "beta": 109.47}, "sites": [["Y", "2a", 0, 0, 0], ["Y", "4g", 0, 0.335, 0], ["Y", "4h", 0, 0.1669, 0.5], ["Sc", "2d", 0, 0.5, 0.5], ["N", "4i", 0.2568, 0, 0.7452], ["N", "8j", 0.2443, 0.3375, 0.7455]], "relaxed_in": "r²SCAN", "starting_structure": "a calculated one from the Alexandria database"}, "ground_state": {"method": "r²SCAN", "program": "our DFT code", "energy_above_hull_meV_per_atom": 35, "magnetic_order": "none"}, "notes_on_the_results": {"notes": ["The supercell has 60 atoms, and its images lie 9.7 Å apart. In that cell, at one mean-value k-point, away from Γ, VASP relaxed five starting distortions with PBEsol, in which none bound the electron, and then the likeliest of them with r²SCAN. In r²SCAN, at that k-point, the undistorted cell's lowest empty orbital is 71% on Y, 15% on Sc and 14% on N, counting only what lies within spheres about the atoms, which would miss much of it if it is s-like.", "No self-trapped electron was found. From the likeliest starting structure it spread too far to count as localised in both functionals, even when the forces that it exerts on the atoms were artificially increased. So the trapping energy is given as 0. A large polaron, wider than the cell, isn't ruled out.", "The remaining notes are on the crystal's structure and ground state.", "At its size, the gap in r²SCAN is typically 20 to 40% too narrow, by our tests, and can be under half the real one."]}, "run_times": {"this_property": ["Our DFT code, r²SCAN single point (12 atoms, 4×4×4 k-mesh): 7 s on 4 vCPUs (AMD EPYC).", "Our DFT code, r²SCAN DFPT Γ-point phonons, permittivity and Born charges with their ground state (12 atoms, 135 k-points, 525-point k-mesh for the density and further k-points of its own for the field's response): 1.7 min on 16 vCPUs (AMD EPYC)."]}}